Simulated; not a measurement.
{"formula": "Hf4FeNiP2", "space_group": "Pm", "property": "relaxed structure and formation energy", "method": {"name": "r²SCAN", "program": "dft", "known_error": "On magnetic metals in our tests, it missed measured formation enthalpies by 0.08 eV per atom and volumes by 2% on average. Its competing phases and elements may have used any of our builds. Put on one zero, their energies agreed within 0.13 meV per atom in nine of ten, but about one magnetic run in fifty ended in another state."}, "notes": ["A learned potential took the relaxation's first steps, and DFT finished it. No distortion of lower symmetry was looked for, except any that an order of spins or orbitals brings, so the crystal may be unstable against one.", "The values with spin–orbit coupling rest on a further run, with no atom moved and the spins started along c. All the others leave it out.", "The hull is built from a list of measured and predicted phases of these elements, in the same method. Most of those were relaxed by a learned potential and then loosely by DFT, which in a few left the potential's cell as it was.", "In our tests the cohesive energies of 22 transition metals missed by 0.4 eV per atom on average, and a compound carries its elements' errors in proportion.", "The states at the Fermi level are averaged over about 0.1 eV.", "A label such as Hf1 counts that element's sites, in the structure's order.", "Our list of phases has no other structure of this formula, so none was compared.", "r²SCAN puts the magnetic metals Cr, Fe and Co too low in energy beside many of their compounds, so one that has been made can seem unstable, most of all where that element is among its competing phases. In our tests, the formation energies of CoSb, Co₂P, Zr₂Co, HfCo₂, FeGe, FeSi and Cr₃Si lay about 0.1 to 0.2 eV per atom above measured ones, but those of Pt's alloys with Cr or Fe (CrPt₃, FePt, FePt₃ and Fe₃Pt) lay about as far below.", "r²SCAN can give a metal moments that are too large, or that the real one lacks, and can choose the wrong order."], "caution": "Some of these results are doubtful; see the notes after them.", "structure": {"cell": {"a": 5.197, "b": 3.551, "c": 7.471, "beta": 109.24}, "sites": [["Hf", "1a", 0, 0, 0], ["Hf", "1a", 0.4881, 0, 0.4925], ["Hf", "1b", 0.0637, 0.5, 0.6437], ["Hf", "1b", 0.5575, 0.5, 0.1399], ["Fe", "1a", 0.4082, 0, 0.8586], ["Ni", "1b", 0.1352, 0.5, 0.2817], ["P", "1a", 0.9172, 0, 0.3575], ["P", "1b", 0.6414, 0.5, 0.7795]], "relaxed_in": "r²SCAN", "before_relaxation": {"source": "a calculated one from the Open Quantum Materials Database", "space_group": "Pm", "cell": {"a": 5.192, "b": 3.589, "c": 7.391, "beta": 109.59}, "sites": [["Hf", "1a", 0, 0, 0], ["Hf", "1a", 0.4873, 0, 0.4986], ["Hf", "1b", 0.0713, 0.5, 0.6572], ["Hf", "1b", 0.5505, 0.5, 0.1352], ["Fe", "1a", 0.4147, 0, 0.8678], ["Ni", "1b", 0.1332, 0.5, 0.2867], ["P", "1a", 0.9175, 0, 0.3636], ["P", "1b", 0.6388, 0.5, 0.7839]]}}, "values": {"formation_energy_eV_per_atom": -0.905, "energy_above_hull_meV_per_atom": 57, "cohesive_energy_eV_per_atom": 6.1, "band_gap_eV": 0.0, "states_at_fermi_level_per_eV_per_atom": 0.53, "unenhanced_sommerfeld_coefficient_mJ_per_K2_per_mol_of_atoms": 1.24, "density_g_per_cm3": 11.36, "volume_Å3_per_atom": 16.27, "magnetic_order": "antiferromagnetic", "kind_of_order_is_decided_in_this_method": false, "net_moment_μB_per_formula_unit": 0.0, "formation_energy_with_spin_orbit_eV_per_atom": -0.907, "band_gap_with_spin_orbit_eV": 0.0, "states_at_fermi_level_with_spin_orbit_per_eV_per_atom": 0.54, "dimensions_of_bonding": 3, "is_polar": true, "nearest_neighbours_Å": {"Ni–P": 2.28, "Fe–P": 2.33, "Hf–Fe": 2.65, "Hf–Ni": 2.66}, "neighbours": {"Hf1": "2 Fe at 2.66 and 2.90 Å, 2 Ni at 2.66 Å, 3 P (2 at 2.70 and 1 at 2.84 Å) and 8 Hf at 3.26 to 3.55 Å", "Hf2": "2 Ni at 2.66 Å, 4 P (2 at 2.69, 1 at 2.73 and 1 at 2.80 Å), 1 Fe at 2.90 Å and 8 Hf at 3.29 to 3.55 Å", "Hf3": "2 Fe at 2.65 Å, 4 P (2 at 2.69, 1 at 2.70 and 1 at 2.83 Å), 1 Ni at 2.85 Å and 8 Hf (4 at 3.31, 2 at 3.34 and 2 at 3.55 Å)", "Hf4": "2 Fe at 2.66 Å, 3 P (2 at 2.70 and 1 at 2.87 Å), 2 Ni at 2.73 and 2.84 Å and 8 Hf at 3.26 to 3.55 Å", "Fe": "2 P at 2.33 Å (99° apart) and 7 Hf (2 at 2.65, 3 at 2.66 and 2 at 2.90 Å)", "Ni": "2 P at 2.28 Å (103° apart) and 7 Hf at 2.66 to 2.85 Å", "P1": "2 Ni at 2.28 Å (103° apart) and 7 Hf at 2.69 to 2.84 Å", "P2": "2 Fe at 2.33 Å (99° apart) and 7 Hf at 2.69 to 2.87 Å"}, "shortest_distances_of_other_pairs_Å": {"Fe–Fe": 3.55, "Ni–Ni": 3.55}, "lowest_mixture_of_other_formulas": [{"formula": "Hf2NiP", "space_group": "P2_1/m", "share_of_atoms": 0.5, "formation_energy_eV_per_atom": -1.039, "structure_is_from": "the Materials Project"}, {"formula": "Hf3P2", "space_group": "Pnma", "share_of_atoms": 0.312, "formation_energy_eV_per_atom": -1.26, "structure_is_from": "the Materials Project"}, {"formula": "HfFe2", "space_group": "Fd-3m", "share_of_atoms": 0.188, "formation_energy_eV_per_atom": -0.256, "structure_is_from": "the Materials Project"}], "energy_above_that_mixture_meV_per_atom": 57}, "notes_on_the_results": {"notes": ["Through their 3 P, Hf1 and Hf4 each share edges with 3 Hf, and corners with 12 Hf (Hf–P–Hf 75 to 152°). Through their 4 P, Hf2 and Hf3 each share edges with 5 Hf, and corners with 14 Hf (Hf–P–Hf 75 to 152°). That count leaves out Fe and Ni.", "The formation energy is relative to hcp Hf, ferromagnetic bcc Fe, ferromagnetic fcc Ni and black P (measured enthalpies usually start from red P or else from white P, which lies higher).", "The magnetic order is undecided, since the lowest states are too close to rank with confidence."]}, "run_times": {"relaxation_and_ground_state": ["The learned potential PET-OMat, first guess at the structure, which DFT may not use (8 atoms): 9 s on 4 vCPUs (Intel Xeon).", "r²SCAN single point, 2 runs (8 atoms): 24 s (336 k-points, light settings) and 25 s (80 k-points, spin-polarised) on 4 vCPUs (AMD EPYC).", "r²SCAN single point, 25 runs (spin-polarised): from 15 s (8 atoms, 378 k-points, light settings) to 1.8 min (16 atoms, 336 k-points) on 16 vCPUs (AMD EPYC), summing to 18 min.", "r²SCAN relaxation, 6 runs: from 28 s (8 atoms, 288 k-points, 7 steps) to 3.8 min (32 atoms, 80 k-points, spin-polarised, 5 steps) on 16 vCPUs, summing to 8.6 min.", "r²SCAN single point with band energies (16 atoms, 336 k-points, bands at 248 k-points, spin-polarised): 2.8 min on 16 vCPUs (AMD EPYC).", "r²SCAN single point with density of states (16 atoms, 70 k-points, 560-point k-mesh for the density of states, spin-polarised): 69 s on 16 vCPUs (AMD EPYC).", "r²SCAN+SOC single point with density of states (16 atoms, 70 k-points, 560-point k-mesh for the density of states): 4.3 min on 16 vCPUs (AMD EPYC).", "Together these used 9.3 vCPU-hours."]}}